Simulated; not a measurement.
{"formula": "W3Se4S2", "space_group": "P-6m2", "property": "point defect", "of": {"defect": "W vacancy", "site": ["W", "2h", "1/3", "2/3", 0.3197]}, "method": {"name": "r²SCAN+rVV10 supercell at one k-point, searched from several starting structures in PBEsol, corrected for its size, and set against HSE06's band edges", "program": "VASP 6.6.1, with our DFT code for the band edges and the permittivity, and pydefect 0.10.1 for the correction"}, "notes": ["Charges from +2 to −4 were calculated, in a supercell of 81 atoms whose images lie 9.8 Å apart. There, at one mean-value k-point, away from Γ, VASP relaxed 45 defect structures with PBEsol, and then, with r²SCAN+rVV10, the best at each charge that the defect held. A relaxation stops, often at its first step in the second functional, once it is predicted to gain under 4 meV more in the first or 8 meV in the second, and that gain is counted. One that runs out of steps may have up to 50 meV left. The size correction (after Kumagai and Oba) uses a static permittivity of 5.3 to 13.9 by axis. Of two sites it is on the one that is lowest at a charge of −4, by 0.28 eV in PBEsol. Its other charges were started only there, and on another site its levels may differ.", "The remaining notes are on the crystal's structure and ground state.", "With spin–orbit coupling a gap in r²SCAN+rVV10 is usually too narrow, so it needn't be nearer the real one than the gap without."], "caution": "Some of these results are doubtful; see the notes after them.", "values": {"host_band_gap_eV": 1.07, "stable_charges": null, "transition_levels": [{"charges": "0/-1", "above_valence_band_eV": 0.77, "below_conduction_band_eV": 0.3}, {"charges": "-1/-2", "above_valence_band_eV": null, "below_conduction_band_eV": null}, {"charges": "-2/-4", "above_valence_band_eV": null, "below_conduction_band_eV": null}], "formation_energy_with_fermi_level_at_valence_band_top_eV": {"0": 3.52, "-1": 4.29, "-2": null, "-4": null}, "formation_energy_with_fermi_level_in_mid_gap_eV": null, "growth_for_these_energies": {"favours_the_defect": "most", "chemical_potentials_from_elements_at_0_K_eV": {"W": -1.84}, "in_equilibrium_with": ["the phases into which the crystal would decompose, in its place", "elemental Se", "solid WSe₂ from the Materials Project"]}, "opposite_growth": {"chemical_potentials_from_elements_at_0_K_eV": {"W": 0.0}, "in_equilibrium_with": ["the phases into which the crystal would decompose, in its place", "elemental W"], "adds_to_formation_energy_eV": 1.84}, "capture_of_a_carrier": {"charge_before": -1, "captures": "hole", "zero_phonon_line_eV": 0.77, "relaxation_energy_eV": 0.07, "mean_phonon_energy_meV": null, "huang_rhys_factor": null, "classical_barrier_to_nonradiative_capture_eV": null, "emission_peak_if_radiative_eV": 0.7, "emission_width_at_300_K_eV": 0.14}}, "structure": {"cell": {"a": 3.253, "c": 20.001}, "sites": [["W", "1a", 0, 0, 0], ["W", "2h", "1/3", "2/3", 0.3197], ["Se", "2g", 0, 0, 0.2356], ["Se", "2g", 0, 0, 0.4038], ["S", "2h", "1/3", "2/3", 0.0768]], "relaxed_in": "r²SCAN+rVV10", "starting_structure": "a calculated one from the Alexandria database"}, "ground_state": {"method": "r²SCAN+rVV10", "program": "our DFT code", "energy_above_hull_meV_per_atom": 21, "magnetic_order": "none"}, "notes_on_the_results": {"notes": ["The perfect crystal gains by a distortion that a defect or a carrier set off in another calculation, so it is probably unstable at 0 K, and these numbers are for the undistorted form.", "Aligned by the mean electrostatic potential, HSE06's valence-band top lies 0.21 eV below r²SCAN+rVV10's, and its conduction-band bottom 0.10 eV above r²SCAN+rVV10's, whose gap is 0.77 eV with the supercell's settings. These values leave out spin–orbit coupling, which narrows the ground state's gap by 0.14 eV. Unless it is said below, a deep level stays put while those edges move, so its depth changes by that edge's shift.", "At a charge of −4, its 6 nearest Se (at first 2.52 Å away) move by up to 0.2 Å inwards. At a charge of −1, with one unpaired electron and 82% of the atoms' spin on four Se and four W, its 6 nearest Se (at first 2.52 Å away) move by up to 0.1 Å outwards and 0.3 Å inwards. At a charge of 0, with two unpaired electrons and 64% of the atoms' spin on two Se and two W, its 6 nearest Se (at first 2.52 Å away) move by up to 0.2 Å outwards and 0.3 Å inwards.", "These energies put the crystal 21 meV per atom above its competing phases of other formulas, which is within the functional's error, so it is taken as level with them, which narrows the chemical potentials' range or fixes them.", "At a charge of −1 the defect can capture a hole from the valence-band top, which frees 0.77 eV. The atoms then move, by 2.7 amu^½ Å in mass-weighted distance, and give 0.07 eV to phonons, so the emission peaks at 0.70 eV. They relax too little within the cell for the phonons' energy to be told from noise, but by a classical estimate the band is 0.14 eV wide at half its height at 300 K. As it came, that energy is 17 meV, for a Huang–Rhys factor of 4.1, which is only for information. The two states' parabolas cross 1.7 eV up, which is the classical barrier to capture without light. Any error in HSE06's gap passes into these energies. With so little relaxation the barrier can't be told from noise either. In our tests in GaN, this method's emission peaks were 0.15 to 0.9 eV too low.", "At a charge of −2 or above, the vacancy's holes can bond the anions around it in many ways. So further starting structures brought those anions together, or moved one towards the empty site. The most promising new structures, if any, were also relaxed in r²SCAN+rVV10, and count where it finds them clearly lower. A still lower one isn't ruled out. The spin isn't settled, since with no unpaired electrons the charge of 0 lies only about 0.03 eV higher than with two; and with three unpaired electrons the charge of −1 lies only about 0.04 eV higher than with one. Not every starting structure settled in the search for a distortion that traps a hole at a charge of −4, so a lower state at a charge of −3 may have been missed.", "These further numbers aren't settled. A state at a charge of +2 isn't counted, since a carrier is too loosely held for this method to be trusted on its energy. If it is counted, then by r²SCAN+rVV10's own states, at +2, +1, 0, −1, −2 and −4, (+2/0) lies 0.13 eV above the valence-band top, and (−1/−4) lies 0.19 eV below the conduction-band bottom. A carrier in a wide orbital is counted from its band edge there, and moves with it from r²SCAN to HSE06. The energy of so spread a hole depends on the cell. At its one k-point, the perfect crystal's highest filled level lies 0.22 eV below the valence-band top. With a calculated band mass of 0.81 free-electron masses, a hydrogen-like model would bind the hole at a charge of −3 by roughly 1.7 eV, though it doesn't hold for so tight an orbit.", "The closed shell at a charge of −2 came out unstable beside a stable open one, from whose structure it wasn't started. So a lower form or spin of it may have been missed, and its energy and levels aren't settled. That charge may be the lowest in mid-gap, so the energy there isn't settled. A charge of −3 may be stable too, since there is only a bound on its energy.", "These numbers aren't settled, and are only for information. The charges that came out stable are 0, −1 and −4. With the Fermi level at the valence-band top, the formation energy came out at 5.38 eV at a charge of −2 and 6.96 eV at −4. Counted from the valence-band top, the runs put the level (−1/−4) at 0.89 eV. In mid-gap the formation energy came out at 3.52 eV.", "The energy at a charge of −4 and the levels beside it aren't settled, since they turn on whether one of its orbitals shifts with a band edge from r²SCAN to HSE06. Its structure at a charge of −2 isn't described here, and may differ by bonds that are broken or made. Each charge's spin was chosen at a k-point that splits degenerate levels, and in PBEsol unless another came close there, so a higher one may be the true one.", "The remaining notes are on the crystal's structure and ground state.", "At its size, the gap in r²SCAN+rVV10 is typically 20 to 40% too narrow, by our tests, and can be under half the real one."], "on_the_method": {"known_error": "This sort of defect wasn't checked systematically, but donors' levels deeper than 0.1 eV were 0.4 eV from measured ones on average, and anion vacancies' 0.6 eV; formation energies were 0.5 eV off for Schottky and Frenkel pairs, nearly all in halides, and a like calculation of neutral oxygen vacancies was 0.8 eV off."}}, "run_times": {"this_property": ["Our DFT code, r²SCAN single point, 2 runs (9 atoms): 12 s (98 k-points) and 19 s (288 k-points) on 4 vCPUs (AMD EPYC).", "Our DFT code, r²SCAN single point with band energies, 3 runs (9 atoms, 200 k-points): from 18 s (bands at 6 k-points) to 24 s (bands at 79 k-points) on 4 vCPUs (AMD EPYC), summing to 65 s.", "Our DFT code, HSE06 single point with band energies (9 atoms, 128 k-points, bands at 3 k-points): 1.8 min on 16 vCPUs (Intel Xeon).", "Our DFT code, HSE06 single point (9 atoms, 128 k-points): 55 s on 16 vCPUs (Intel Xeon).", "Our DFT code, r²SCAN single point with band energies (9 atoms, 162 k-points, bands at 4 k-points): 13 s on 4 vCPUs (Intel Xeon).", "Our DFT code, r²SCAN DFPT Γ-point phonons, permittivity and Born charges with their ground state (9 atoms, 200 k-points, further k-points of its own for the field's response): 65 s on 16 vCPUs (Intel Xeon).", "pydefect, finite-size charge corrections, 41 runs: 2 to 5 s each on 4 vCPUs, summing to 2.0 min.", "Its runs, timed or not, include those on the perfect crystal, and any on an element, but not those behind its hull of competing phases."]}}